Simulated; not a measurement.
{"formula": "Cs2CoVS4", "space_group": "Fddd", "property": "relaxed structure and formation energy", "method": {"name": "r²SCAN+rVV10", "program": "dft"}, "notes": ["A learned potential took the relaxation's first steps, and DFT finished it. No distortion of lower symmetry was looked for, except any that an order of spins or orbitals brings, so the crystal may be unstable against one.", "The hull is built from a list of measured and predicted phases of these elements, in the same method. Most of those were relaxed by a learned potential and then loosely by DFT, which in a few left the potential's cell as it was.", "In our tests the cohesive energies of 22 transition metals missed by 0.4 eV per atom on average, and a compound carries its elements' errors in proportion.", "Our list of phases has no other structure of this formula, so none was compared.", "Its gap is called direct or indirect in the zone of the magnetic cell, which is twice as large as the crystal's primitive cell and folds its bands.", "r²SCAN's large moments can open a gap in a chalcogenide or pnictide of Fe, Co or Ni that is really a metal, as FeSe is, though a real gap may also be over twice as wide.", "r²SCAN+rVV10 can choose the wrong magnetic order, or give one to a crystal that really has none."], "caution": "Some of these results are doubtful; see the notes after them.", "values": {"formation_energy_eV_per_atom": -1.255, "energy_above_hull_meV_per_atom": 0, "cohesive_energy_eV_per_atom": 4.23, "band_gap_eV": 0.71, "gap_is_direct": true, "least_direct_gap_eV": 0.71, "density_g_per_cm3": 3.67, "volume_Å3_per_atom": 28.53, "magnetic_order": "antiferromagnetic", "kind_of_order_is_decided_in_this_method": false, "net_moment_μB_per_formula_unit": 0.0, "dimensions_of_bonding": 3, "is_polar": false, "nearest_neighbours_Å": {"V–S": 2.19, "Co–S": 2.23, "Cs–S": 3.52}, "neighbours": {"Cs": "8 S at 3.52 to 3.74 Å", "Co": "4 S at 2.23 Å and 2 V at 2.72 Å [CoS₄ tetrahedron, angles 102 to 113°]", "V": "4 S at 2.19 Å and 2 Co at 2.72 Å [VS₄ tetrahedron, angles 105 to 112°]", "S": "1 V at 2.19 Å, 1 Co at 2.23 Å (V–S–Co 76°) and 4 Cs at 3.52 to 3.74 Å"}, "lowest_mixture_of_other_formulas": [{"formula": "Cs3VS4", "space_group": "Pnma", "share_of_atoms": 0.667, "formation_energy_eV_per_atom": -1.453, "structure_is_from": "the Materials Project"}, {"formula": "CoS", "space_group": "F-43m", "share_of_atoms": 0.222, "formation_energy_eV_per_atom": -0.494, "structure_is_from": "our own calculations"}, {"formula": "V3S4", "space_group": "C2/m", "share_of_atoms": 0.097, "formation_energy_eV_per_atom": -1.323, "structure_is_from": "the Materials Project"}, {"formula": "Co", "share_of_atoms": 0.014}], "energy_above_that_mixture_meV_per_atom": -48}, "structure": {"origin_choice": 2, "cell": {"a": 5.448, "b": 13.757, "c": 24.36}, "sites": [["Cs", "16g", 0.125, 0.125, 0.4485], ["Co", "8a", 0.125, 0.125, 0.125], ["V", "8b", 0.125, 0.125, 0.625], ["S", "32h", 0.1183, 0.2855, 0.9253]], "relaxed_in": "r²SCAN+rVV10", "before_relaxation": {"source": "a calculated one from the Alexandria database", "space_group": "Fddd", "origin_choice": 2, "cell": {"a": 5.471, "b": 14.118, "c": 25.138}, "sites": [["Cs", "16g", 0.125, 0.125, 0.4497], ["Co", "8a", 0.125, 0.125, 0.125], ["V", "8b", 0.125, 0.125, 0.625], ["S", "32h", 0.1202, 0.2875, 0.9238]]}}, "notes_on_the_results": {"notes": ["Through its 4 S, Co shares edges with 2 V. Through its 4 S, V shares edges with 2 Co. That count leaves out Cs.", "The formation energy is relative to bcc Cs, ferromagnetic fcc Co (lower in r²SCAN+rVV10 than its usual form), bcc V and orthorhombic S₈.", "The relaxed crystal is itself among the listed phases, one from Alexandria.", "The magnetic order is undecided, since the lowest states are too close to rank with confidence.", "The gap depends on the order: in r²SCAN+rVV10 and on the same k-points, another state, with a net moment of 2.0 μB per formula unit, has a gap that is 0.09 eV narrower."], "on_the_method": {"known_error": "On compounds with a large volume per atom in our tests, it missed measured formation enthalpies by 0.06 eV per atom and volumes by 1.7% on average. Its competing phases and elements may have used any of our builds. Put on one zero, their energies agreed within 0.13 meV per atom in nine of ten, but about one magnetic run in fifty ended in another state."}}, "run_times": {"relaxation_and_ground_state": ["The learned potential PET-OMat, first guess at the structure, which DFT may not use (16 atoms): 8 s on 4 vCPUs (Intel Xeon).", "r²SCAN+rVV10 single point, 2 runs (16 atoms, spin-polarised): 17 s (20 k-points) and 49 s (48 k-points, light settings) on 16 vCPUs.", "r²SCAN+rVV10 relaxation (16 atoms, 48 k-points, spin-polarised, 6 steps): 16 s on 16 vCPUs (AMD EPYC).", "r²SCAN+rVV10 single point, 3 runs (spin-polarised): from 73 s (16 atoms, 80 k-points) to 3.5 min (32 atoms, 60 k-points) on 4 vCPUs (Intel Xeon), summing to 6.4 min.", "r²SCAN+rVV10 single point (16 atoms, 48 k-points, light settings): 24 s on 4 vCPUs (Intel Xeon).", "r²SCAN+rVV10 single point, 12 runs (spin-polarised): from 7 s (16 atoms, 48 k-points, light settings) to 4.6 min (32 atoms, 36 k-points, light settings) on 16 vCPUs (Intel Xeon), summing to 16 min.", "r²SCAN+rVV10 relaxation (32 atoms, 12 k-points, spin-polarised, 9 steps): 2.6 min on 16 vCPUs (Intel Xeon).", "r²SCAN+rVV10 single point with band energies (32 atoms, 60 k-points, bands at 75 k-points, spin-polarised): 5 s on one H100 GPU.", "r²SCAN+rVV10 single point with band energies (32 atoms, 60 k-points, bands at 30 k-points, spin-polarised): 44 s on 16 vCPUs (AMD EPYC).", "Together these used 5.9 vCPU-hours and 5 s of an H100."]}}